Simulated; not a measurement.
{"formula": "La2Rh4PdAs3", "space_group": "P-4m2", "property": "orbital make-up of the electronic states", "method": {"name": "r²SCAN, with Löwdin's projections of the states", "program": "our DFT code", "known_error": "In our tests on 61 crystals, our DFT code and VASP agreed within 0.05 eV on a centre and 1 point on a share nine times in ten, but another choice of orbitals often changes a share by 10 to 60% of itself, and typically moves a centre by 0.1 eV, or by 0.3 for an early metal's d and 0.7 for a metal's p."}, "notes": ["Our DFT code projects the states on free atoms' orbitals, made orthogonal by Löwdin's method, and our own script averages over energy, so counts and shares are approximate.", "A shell's centre is the mean energy of the middle 80% of its filled states, over all its element's atoms, and its marks are the means around their 10% and 90% points. Its count includes its share of the bonds, so a formally empty shell has one too.", "Energies are from the Fermi level, and states are counted down to −12 eV, or −17 for La 5d, As 4s and As 4p. A shell may have gaps between its marks, so its centre is a mean and needn't be a level. Weight in a distant band can pull a mark far out, and the centre too.", "Densities of states are of both spins, and are converged to about 5%, except beside narrow peaks and in dips. Those at the Fermi level are averaged over about 0.1 eV, so beside a steep edge they take in its tail.", "The rest of the states lies in shells that aren't named, such as most elements' outer s, or in no orbital, as between the atoms. Most metals' empty p shells aren't projected on, so their neighbours' counts and shares take in part of that weight.", "The d shell of La is wide enough to take in part of the neighbours' states, so its weight in the filled states and at the Fermi level can be too high.", "The f shell of La is empty in the free atom, so its count is mixed in from other states, and its weight in the filled states and at the Fermi level depends much on the projection."], "values": {"filled_shells": {"La 5d": {"electrons_per_atom": 2.1, "centre_eV": -2.8, "lower_mark_eV": null, "upper_mark_eV": -0.4}, "La 4f": {"electrons_per_atom": 0.2, "centre_eV": -1.87, "lower_mark_eV": -4.5, "upper_mark_eV": -0.3}, "Rh 4d": {"electrons_per_atom": 8.3, "centre_eV": -2.74, "lower_mark_eV": -5.0, "upper_mark_eV": -1.0}, "Pd 4d": {"electrons_per_atom": 9.3, "centre_eV": -2.88, "lower_mark_eV": -4.5, "upper_mark_eV": -0.8}, "As 4s": {"electrons_per_atom": 1.5, "centre_eV": -11.92, "lower_mark_eV": -12.4, "upper_mark_eV": -7.3}, "As 4p": {"electrons_per_atom": 3.5, "centre_eV": -4.31, "lower_mark_eV": -5.9, "upper_mark_eV": -1.0}}, "states_at_the_fermi_level_per_eV_per_atom": 0.47, "mean_states_per_eV_per_atom_in_ranges_from_the_fermi_level": {"−1.5 to 0 eV": 0.85, "−0.3 to 0 eV": 0.67, "0 to 0.3 eV": 0.47, "0 to 1.5 eV": 0.51}, "shares_at_the_fermi_level_percent": {"Rh 4d": 40, "As 4p": 20, "La 5d": 17, "Pd 4d": 12, "La 4f": 3, "As 4s": 1, "the rest": 7}, "states_at_the_fermi_level_per_eV_per_atom_of_its_element": {"La 5d": 0.39, "La 4f": 0.063, "Rh 4d": 0.47, "Pd 4d": 0.56, "As 4s": 0.017, "As 4p": 0.32}}, "structure": {"cell": {"a": 4.193, "c": 10.564}, "sites": [["La", "2g", 0, 0.5, 0.2631], ["Rh", "1a", 0, 0, 0], ["Rh", "1b", 0.5, 0.5, 0], ["Rh", "2g", 0, 0.5, 0.6467], ["Pd", "1c", 0.5, 0.5, 0.5], ["As", "1d", 0, 0, 0.5], ["As", "2g", 0, 0.5, 0.8706]], "relaxed_in": "r²SCAN", "starting_structure": "a calculated one from the Alexandria database"}, "ground_state": {"method": "r²SCAN", "program": "our DFT code", "energy_above_hull_meV_per_atom": 62, "magnetic_order": "none"}, "notes_on_the_results": {"notes": ["Part of La 5d lies far down, among the s bands, which pull its lower mark down to −7.9 eV, so that isn't given as a value.", "Within 1.5 eV of the Fermi level the density of states, per eV and atom and averaged over about 0.1 eV, is highest (1.60) at −1.35 eV. It stays above half of that from −2.48 to −1.12 eV, which reaches beyond those 1.5 eV. Within 1.5 eV of the Fermi level it is lowest (0.28) at +1.15 eV."]}, "run_times": {"this_property": ["Our DFT code, r²SCAN single point with density of states (10 atoms, 324 k-points, 1,792-point k-mesh for the density of states): 41 s on 16 vCPUs (AMD EPYC)."]}}